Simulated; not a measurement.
{"formula": "Mg4Sn3", "space_group": "Immm", "property": "Mössbauer parameters", "of": {"nucleus": "119Sn"}, "method": {"name": "r²SCAN", "program": "dft", "known_error": "In our tests its isomer shifts missed 27 measured ones by 0.12 mm/s on average, and its splittings were typically a quarter off, and too large for tin(II)."}, "notes": ["The parameters are for atoms at rest. Velocities are for the γ ray of 23.87 keV. The splitting has the sign of eQVzz, for the excited level's tabulated quadrupole moment Q of −132 mb (Stone, IAEA, INDC(NDS)-0833, 2021). A site's number counts its element's sites in the structure's order.", "The isomer shift is against CaSnO₃ or SnO₂, from the density at the nucleus by a straight line that is fitted to the measured shifts of 27 sites. How well it ranks similar crystals hasn't been tested.", "Spin–orbit coupling is left out, which can move the gradients at and beside Sn. In our tests it moved some heavy elements' by next to nothing, and Bi's in Bi₂Se₃ by over half.", "Where the asymmetry is near 1, the signs and Vzz's axis say little.", "The remaining notes are on the crystal's structure and ground state.", "r²SCAN puts grey tin, the reference for Sn, about 0.1 eV per atom too far below white tin, the metal (against the real difference in Mehl et al., arXiv:2010.07168). So a metal's formation energy can be about 0.1 eV too high for each Sn atom, as our fit to measured intermetallics also finds, with a wide scatter. That changes its energy above the hull only where elemental Sn is a competing phase."], "structure": {"cell": {"a": 3.349, "b": 4.308, "c": 22.568}, "sites": [["Mg", "4i", 0, 0, 0.2875], ["Mg", "4i", 0, 0, 0.428], ["Sn", "2a", 0, 0, 0], ["Sn", "4i", 0, 0, 0.1494]], "relaxed_in": "r²SCAN", "starting_structure": "a calculated one from the Alexandria database"}, "values": {"sites": {"Sn1": {"isomer_shift_mm_per_s": 2.51, "quadrupole_splitting_mm_per_s": 1.1, "Vzz_1e21_V_per_m2": -13.1, "asymmetry": 0.22, "Vzz_axis": "along b"}, "Sn2": {"isomer_shift_mm_per_s": 2.36, "quadrupole_splitting_mm_per_s": 0.93, "Vzz_1e21_V_per_m2": -10.0, "asymmetry": 0.85, "Vzz_axis": "along b"}}, "mean_isomer_shift_mm_per_s": 2.41}, "ground_state": {"method": "r²SCAN", "program": "dft", "energy_above_hull_meV_per_atom": 138, "magnetic_order": "none"}, "notes_on_the_results": {"notes": ["At Sn2, a coarser mesh of k-points changes the quadrupole splitting by 0.04 mm/s.", "By Löwdin's projections, Sn1's valence shell holds 1.79 s and 3.34 p electrons, of which the p orbital along the axis of Vzz holds 1.35 electrons, and the two across it 1.00 each on average; Sn2's valence shell holds 1.77 s and 3.59 p electrons, of which the p orbital along the axis of Vzz holds 1.37 electrons, and the two across it 1.11 each on average. These counts move charge from anions to cations, so they compare only between sites with like neighbours, and to about 0.03 electron. In our tests such counts followed large changes of a gradient, but not always those of about 10%. In a few test crystals an s electron was worth about +3.6 mm/s of shift, and a p electron −0.4."]}, "run_times": {"this_property": ["r²SCAN single point with electric field gradients, 2 runs (7 atoms): 9 s (1,280 k-points) and 16 s (2,700 k-points) on 16 vCPUs (AMD EPYC).", "r²SCAN single point (7 atoms, 675 k-points): 25 s on 4 vCPUs (AMD EPYC).", "Together these used 8.3 vCPU-minutes."]}}